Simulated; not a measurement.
{"material": "amorphous Si₀.₈Be₀.₂O₁.₈ on GaN", "family": "amorphous insulators on GaN and silicon carbide", "design": {"channel": "GaN", "host": "Si", "guest": "Be", "share": 0.2, "nitrogen": 0}, "what": "one periodic stack of amorphous Si₀.₈Be₀.₂O₁.₈ and GaN(0001), with two interfaces", "formula": "Be9Ga120H18N120O90Si36", "method": "Quenched from the melt with the learned potential PET-MAD, and partly relaxed in r²SCAN with the channel's inner planes held. The barriers use this stack's line-up, HSE06 edges for the channel, and dielectric-dependent PBE0 edges for the vibrating glass. The channel is two mirrored halves, whose backs are capped with hydrogen and face each other across a gap.", "check_against_measurements": {"summary": "Barriers for holes were compared with 18 photoemission values from three groups, mostly of simple oxides on GaN. A change of insulator within one group's values was 0.63 eV off, against 1.03 eV for predicting no change, but among the metal oxides alone it was hardly better than predicting no change. Barriers for electrons failed the same check (1.6 eV off, no better than no change), and oxynitrides, the interface's own dipole and the other properties are unchecked.", "properties": {"barrier for holes": {"bar": "missed, with an error in a change of 0.63 eV, where 0.5 was allowed and predicting no change gives 1.03", "least_change_taken_as_resolved": "0.65 eV"}}, "failed": {"barrier for electrons": "an error in a change of 1.63 eV, against a bar of 0.50 and 1.60 for predicting no change"}}, "known_limit": "Against 12 measured cases on GaN and SiC, ten of this method's conduction edges were within about 0.8 eV, as often high as low. MgO's was about 3 eV too low, and that of an oxide of Al and Ti 1.5 eV too high. So a change in the barrier for electrons between insulators was no better than predicting none.", "caveats": ["By our own rule, a cell is partly crystallised if its cations' strongest Bragg peak is over half a perfect crystal's. Glassy ones have 0.15 to 0.4 of it, and some lie between.", "The hybrid's gaps of these glasses can miss those of real films by about 2 eV either way. Silica's is 9.9 eV against a measured 8.9 (Afanas'ev and Stesmans, 2000), and MgO's barriers on GaN are 2.3 eV for holes and 0.1 for electrons, against a measured 1.2 and 2.8 (Supardan and colleagues, 2019)."], "against_photoemission": "This very pair wasn't compared. In the check's SiO₂ on GaN, the barrier for holes is within 0.1 eV of the median of 2 series of measurements (whose values span 1.2 eV). This design may miss by another amount.", "quench_ps": 13.8, "partly_crystallised": false, "strongest_bragg_peak_of_the_cations": 0.185, "barriers_ev": {"electrons": 3.103, "holes": 3.035}, "r2scan_gap_at_one_k_point_ev": 1.886, "largest_force_left_ev_angstrom": 0.015, "structure_from_learned_potential": {"lattice_angstrom": [[9.567, 5.524, 0.0], [-9.567, 5.524, 0.0], [0.0, 0.0, 48.36]], "sites_fractional": [["Ga", 0.9835, 0.4889, 0.5809], ["Ga", 0.1715, 0.8347, 0.5792], ["Ga", 0.0093, 0.0062, 0.5769], ["Ga", 0.1722, 0.3368, 0.5793], ["Ga", 0.3367, 0.6708, 0.581], ["Ga", 0.3443, 0.1729, 0.5798], ["Ga", 0.5135, 0.5098, 0.5832], ["Ga", 0.6747, 0.8356, 0.5776], ["Ga", 0.5062, 0.0061, 0.5803], ["Ga", 0.676, 0.3347, 0.5834], ["Ga", 0.8407, 0.6698, 0.5776], ["Ga", 0.8363, 0.1684, 0.5795], ["N", 0.162, 0.6588, 0.5684], ["N", 0.3401, 0.0021, 0.5668], ["N", 0.1728, 0.172, 0.565], ["N", 0.3424, 0.5062, 0.5689], ["N", 0.507, 0.8391, 0.5675], ["N", 0.5074, 0.3438, 0.5677], ["N", 0.6722, 0.6708, 0.5658], ["N", 0.8396, 0.0019, 0.5656], ["N", 0.6709, 0.1683, 0.5669], ["N", 0.8304, 0.502, 0.5649], ["N", 0.0078, 0.839, 0.5663], ["N", 0.0034, 0.334, 0.5671], ["Ga", 0.1653, 0.6644, 0.5273], ["Ga", 0.3345, 0.001, 0.5265], ["Ga", 0.1679, 0.1679, 0.5257], ["Ga", 0.3357, 0.5009, 0.5275], ["Ga", 0.5007, 0.8347, 0.5266], ["Ga", 0.502, 0.3359, 0.5276], ["Ga", 0.6663, 0.6657, 0.526], ["Ga", 0.834, 0.0004, 0.5257], ["Ga", 0.667, 0.1677, 0.5268], ["Ga", 0.8324, 0.4991, 0.5258], ["Ga", 0.001, 0.834, 0.5259], ["Ga", 0.0005, 0.3336, 0.5266], ["N", 0.0, 0.5, 0.5132], ["N", 0.1667, 0.8333, 0.5132], ["N", 0.0, 0.0, 0.5132], ["N", 0.1667, 0.3333, 0.5132], ["N", 0.3333, 0.6667, 0.5132], ["N", 0.3333, 0.1667, 0.5132], ["N", 0.5, 0.5, 0.5132], ["N", 0.6667, 0.8333, 0.5132], ["N", 0.5, 0.0, 0.5132], ["N", 0.6667, 0.3333, 0.5132], ["N", 0.8333, 0.6667, 0.5132], ["N", 0.8333, 0.1667, 0.5132], ["Ga", 0.0, 0.5, 0.4728], ["Ga", 0.1667, 0.8333, 0.4728], ["Ga", 0.0, 0.0, 0.4728], ["Ga", 0.1667, 0.3333, 0.4728], ["Ga", 0.3333, 0.6667, 0.4728], ["Ga", 0.3333, 0.1667, 0.4728], ["Ga", 0.5, 0.5, 0.4728], ["Ga", 0.6667, 0.8333, 0.4728], ["Ga", 0.5, 0.0, 0.4728], ["Ga", 0.6667, 0.3333, 0.4728], ["Ga", 0.8333, 0.6667, 0.4728], ["Ga", 0.8333, 0.1667, 0.4728], ["N", 0.1667, 0.6667, 0.4595], ["N", 0.3333, 1.0, 0.4595], ["N", 0.1667, 0.1667, 0.4595], ["N", 0.3333, 0.5, 0.4595], ["N", 0.5, 0.8333, 0.4595], ["N", 0.5, 0.3333, 0.4595], ["N", 0.6667, 0.6667, 0.4595], ["N", 0.8333, 1.0, 0.4595], ["N", 0.6667, 0.1667, 0.4595], ["N", 0.8333, 0.5, 0.4595], ["N", 0.0, 0.8333, 0.4595], ["N", 1.0, 0.3333, 0.4595], ["Ga", 0.1667, 0.6667, 0.4191], ["Ga", 0.3333, 1.0, 0.4191], ["Ga", 0.1667, 0.1667, 0.4191], ["Ga", 0.3333, 0.5, 0.4191], ["Ga", 0.5, 0.8333, 0.4191], ["Ga", 0.5, 0.3333, 0.4191], ["Ga", 0.6667, 0.6667, 0.4191], ["Ga", 0.8333, 1.0, 0.4191], ["Ga", 0.6667, 0.1667, 0.4191], ["Ga", 0.8333, 0.5, 0.4191], ["Ga", 0.0, 0.8333, 0.4191], ["Ga", 1.0, 0.3333, 0.4191], ["N", 0.0, 0.5, 0.4058], ["N", 0.1667, 0.8333, 0.4058], ["N", 0.0, 0.0, 0.4058], ["N", 0.1667, 0.3333, 0.4058], ["N", 0.3333, 0.6667, 0.4058], ["N", 0.3333, 0.1667, 0.4058], ["N", 0.5, 0.5, 0.4058], ["N", 0.6667, 0.8333, 0.4058], ["N", 0.5, 0.0, 0.4058], ["N", 0.6667, 0.3333, 0.4058], ["N", 0.8333, 0.6667, 0.4058], ["N", 0.8333, 0.1667, 0.4058], ["Ga", 0.0, 0.5, 0.3654], ["Ga", 0.1667, 0.8333, 0.3654], ["Ga", 0.0, 0.0, 0.3654], ["Ga", 0.1667, 0.3333, 0.3654], ["Ga", 0.3333, 0.6667, 0.3654], ["Ga", 0.3333, 0.1667, 0.3654], ["Ga", 0.5, 0.5, 0.3654], ["Ga", 0.6667, 0.8333, 0.3654], ["Ga", 0.5, 0.0, 0.3654], ["Ga", 0.6667, 0.3333, 0.3654], ["Ga", 0.8333, 0.6667, 0.3654], ["Ga", 0.8333, 0.1667, 0.3654], ["N", 0.1667, 0.6667, 0.3521], ["N", 0.3333, 1.0, 0.3521], ["N", 0.1667, 0.1667, 0.3521], ["N", 0.3333, 0.5, 0.3521], ["N", 0.5, 0.8333, 0.3521], ["N", 0.5, 0.3333, 0.3521], ["N", 0.6667, 0.6667, 0.3521], ["N", 0.8333, 1.0, 0.3521], ["N", 0.6667, 0.1667, 0.3521], ["N", 0.8333, 0.5, 0.3521], ["N", 0.0, 0.8333, 0.3521], ["N", 1.0, 0.3333, 0.3521], ["H", 0.3333, 1.0, 0.331], ["H", 0.1667, 0.1667, 0.331], ["H", 0.3333, 0.5, 0.331], ["H", 0.5, 0.8333, 0.331], ["H", 0.6667, 0.6667, 0.331], ["H", 0.6667, 0.1667, 0.331], ["H", 0.8333, 0.5, 0.331], ["H", 0.0, 0.8333, 0.331], ["H", 1.0, 0.3333, 0.331], ["Ga", 0.0093, 0.4972, 0.9951], ["Ga", 0.1625, 0.8303, 0.0002], ["Ga", 0.9947, 0.9954, 0.0066], ["Ga", 0.1675, 0.3355, 0.9967], ["Ga", 0.342, 0.6553, 0.0006], ["Ga", 0.3277, 0.1662, 0.9981], ["Ga", 0.4889, 0.5028, 0.0009], ["Ga", 0.6669, 0.8324, 0.9982], ["Ga", 0.498, 0.9955, 0.9987], ["Ga", 0.6701, 0.3336, 0.005], ["Ga", 0.8269, 0.6629, 0.001], ["Ga", 0.833, 0.18, 0.999], ["N", 0.1742, 0.6672, 0.0111], ["N", 0.3313, 0.9987, 0.0123], ["N", 0.161, 0.1611, 0.0135], ["N", 0.322, 0.4875, 0.0166], ["N", 0.5006, 0.8311, 0.013], ["N", 0.4993, 0.3346, 0.0107], ["N", 0.6632, 0.6649, 0.0139], ["N", 0.83, 0.0044, 0.0114], ["N", 0.6607, 0.163, 0.0137], ["N", 0.8367, 0.4994, 0.013], ["N", 0.9963, 0.8293, 0.0149], ["N", 0.9995, 0.3317, 0.0146], ["Ga", 0.1675, 0.6652, 0.0523], ["Ga", 0.3332, 0.9995, 0.0528], ["Ga", 0.1671, 0.1684, 0.0538], ["Ga", 0.331, 0.4982, 0.055], ["Ga", 0.4998, 0.8328, 0.0531], ["Ga", 0.4986, 0.3336, 0.0533], ["Ga", 0.6663, 0.6669, 0.0536], ["Ga", 0.831, 0.0012, 0.0535], ["Ga", 0.6663, 0.1651, 0.0541], ["Ga", 0.8361, 0.5008, 0.0535], ["Ga", 0.9999, 0.8318, 0.0549], ["Ga", 0.0012, 0.3341, 0.0533], ["N", 0.0, 0.5, 0.0669], ["N", 0.1667, 0.8333, 0.0669], ["N", 0.0, 0.0, 0.0669], ["N", 0.1667, 0.3333, 0.0669], ["N", 0.3333, 0.6667, 0.0669], ["N", 0.3333, 0.1667, 0.0669], ["N", 0.5, 0.5, 0.0669], ["N", 0.6667, 0.8333, 0.0669], ["N", 0.5, 0.0, 0.0669], ["N", 0.6667, 0.3333, 0.0669], ["N", 0.8333, 0.6667, 0.0669], ["N", 0.8333, 0.1667, 0.0669], ["Ga", 0.0, 0.5, 0.1074], ["Ga", 0.1667, 0.8333, 0.1074], ["Ga", 0.0, 0.0, 0.1074], ["Ga", 0.1667, 0.3333, 0.1074], ["Ga", 0.3333, 0.6667, 0.1074], ["Ga", 0.3333, 0.1667, 0.1074], ["Ga", 0.5, 0.5, 0.1074], ["Ga", 0.6667, 0.8333, 0.1074], ["Ga", 0.5, 0.0, 0.1074], ["Ga", 0.6667, 0.3333, 0.1074], ["Ga", 0.8333, 0.6667, 0.1074], ["Ga", 0.8333, 0.1667, 0.1074], ["N", 0.1667, 0.6667, 0.1206], ["N", 0.3333, 1.0, 0.1206], ["N", 0.1667, 0.1667, 0.1206], ["N", 0.3333, 0.5, 0.1206], ["N", 0.5, 0.8333, 0.1206], ["N", 0.5, 0.3333, 0.1206], ["N", 0.6667, 0.6667, 0.1206], ["N", 0.8333, 1.0, 0.1206], ["N", 0.6667, 0.1667, 0.1206], ["N", 0.8333, 0.5, 0.1206], ["N", 0.0, 0.8333, 0.1206], ["N", 1.0, 0.3333, 0.1206], ["Ga", 0.1667, 0.6667, 0.1611], ["Ga", 0.3333, 1.0, 0.1611], ["Ga", 0.1667, 0.1667, 0.1611], ["Ga", 0.3333, 0.5, 0.1611], ["Ga", 0.5, 0.8333, 0.1611], ["Ga", 0.5, 0.3333, 0.1611], ["Ga", 0.6667, 0.6667, 0.1611], ["Ga", 0.8333, 1.0, 0.1611], ["Ga", 0.6667, 0.1667, 0.1611], ["Ga", 0.8333, 0.5, 0.1611], ["Ga", 0.0, 0.8333, 0.1611], ["Ga", 1.0, 0.3333, 0.1611], ["N", 0.0, 0.5, 0.1744], ["N", 0.1667, 0.8333, 0.1744], ["N", 0.0, 0.0, 0.1744], ["N", 0.1667, 0.3333, 0.1744], ["N", 0.3333, 0.6667, 0.1744], ["N", 0.3333, 0.1667, 0.1744], ["N", 0.5, 0.5, 0.1744], ["N", 0.6667, 0.8333, 0.1744], ["N", 0.5, 0.0, 0.1744], ["N", 0.6667, 0.3333, 0.1744], ["N", 0.8333, 0.6667, 0.1744], ["N", 0.8333, 0.1667, 0.1744], ["Ga", 0.0, 0.5, 0.2148], ["Ga", 0.1667, 0.8333, 0.2148], ["Ga", 0.0, 0.0, 0.2148], ["Ga", 0.1667, 0.3333, 0.2148], ["Ga", 0.3333, 0.6667, 0.2148], ["Ga", 0.3333, 0.1667, 0.2148], ["Ga", 0.5, 0.5, 0.2148], ["Ga", 0.6667, 0.8333, 0.2148], ["Ga", 0.5, 0.0, 0.2148], ["Ga", 0.6667, 0.3333, 0.2148], ["Ga", 0.8333, 0.6667, 0.2148], ["Ga", 0.8333, 0.1667, 0.2148], ["N", 0.1667, 0.6667, 0.2281], ["N", 0.3333, 1.0, 0.2281], ["N", 0.1667, 0.1667, 0.2281], ["N", 0.3333, 0.5, 0.2281], ["N", 0.5, 0.8333, 0.2281], ["N", 0.5, 0.3333, 0.2281], ["N", 0.6667, 0.6667, 0.2281], ["N", 0.8333, 1.0, 0.2281], ["N", 0.6667, 0.1667, 0.2281], ["N", 0.8333, 0.5, 0.2281], ["N", 0.0, 0.8333, 0.2281], ["N", 1.0, 0.3333, 0.2281], ["H", 0.3333, 1.0, 0.2491], ["H", 0.1667, 0.1667, 0.2491], ["H", 0.3333, 0.5, 0.2491], ["H", 0.5, 0.8333, 0.2491], ["H", 0.6667, 0.6667, 0.2491], ["H", 0.6667, 0.1667, 0.2491], ["H", 0.8333, 0.5, 0.2491], ["H", 0.0, 0.8333, 0.2491], ["H", 1.0, 0.3333, 0.2491], ["O", 0.6963, 0.0476, 0.8635], ["O", 0.4082, 0.1213, 0.6611], ["O", 0.3322, 0.1125, 0.9602], ["O", 0.2184, 0.2938, 0.8509], ["Si", 0.116, 0.958, 0.7253], ["Be", 0.6412, 0.3395, 0.8773], ["Be", 0.0803, 0.7307, 0.8088], ["Si", 0.1819, 0.8049, 0.6475], ["O", 0.1517, 0.825, 0.8813], ["O", 0.6831, 0.2353, 0.653], ["O", 0.6206, 0.0468, 0.6856], ["Si", 0.2562, 0.9172, 0.8568], ["Si", 0.7311, 0.2205, 0.6863], ["O", 0.5002, 0.4616, 0.7419], ["O", 0.1786, 0.4953, 0.8732], ["O", 0.3815, 0.7094, 0.6174], ["Si", 0.5988, 0.5702, 0.7991], ["Si", 0.8629, 0.1228, 0.8673], ["O", 0.2487, 0.0639, 0.8555], ["O", 0.9755, 0.5482, 0.8769], ["O", 0.8389, 0.6889, 0.9641], ["O", 0.3017, 0.0466, 0.776], ["O", 0.4434, 0.5286, 0.7898], ["O", 0.9601, 0.7052, 0.9172], ["O", 0.4471, 0.5991, 0.9733], ["Si", 0.8473, 0.7149, 0.8316], ["O", 0.7993, 0.1036, 0.6154], ["O", 0.4281, 0.7493, 0.9376], ["O", 0.9254, 0.872, 0.8198], ["O", 0.5645, 0.1911, 0.752], ["Be", 0.7908, 0.5314, 0.7855], ["O", 0.4155, 0.4848, 0.8824], ["O", 0.4183, 0.9605, 0.8621], ["O", 0.9996, 0.3529, 0.7401], ["O", 0.9294, 0.0706, 0.8922], ["O", 0.7215, 0.6374, 0.7156], ["O", 0.1276, 0.5582, 0.7038], ["O", 0.5775, 0.5616, 0.6205], ["O", 0.2636, 0.1281, 0.6137], ["Si", 0.9853, 0.3361, 0.948], ["O", 0.5039, 0.9908, 0.624], ["O", 0.4105, 0.2772, 0.8234], ["Be", 0.85, 0.9384, 0.7145], ["O", 0.6779, 0.6546, 0.8264], ["O", 0.1438, 0.9096, 0.664], ["O", 0.0859, 0.017, 0.7539], ["O", 0.8895, 0.7139, 0.863], ["Si", 0.5259, 0.142, 0.6385], ["O", 0.9975, 0.4109, 0.9186], ["O", 0.4152, 0.9213, 0.7681], ["O", 0.1166, 0.8452, 0.9624], ["O", 0.1443, 0.1148, 0.8101], ["Si", 0.02, 0.4358, 0.8856], ["O", 0.6688, 0.3491, 0.8454], ["O", 0.6766, 0.8291, 0.9607], ["O", 0.6396, 0.4616, 0.8917], ["Si", 0.1536, 0.4565, 0.7247], ["O", 0.0794, 0.6425, 0.6538], ["O", 0.8221, 0.9961, 0.6622], ["O", 0.133, 0.7389, 0.7797], ["O", 0.866, 0.2039, 0.6938], ["O", 0.9003, 0.6326, 0.8093], ["Si", 0.4736, 0.0887, 0.7754], ["O", 0.5921, 0.1965, 0.8889], ["O", 0.2838, 0.3048, 0.9697], ["O", 0.9385, 0.6356, 0.696], ["Si", 0.6677, 0.5548, 0.744], ["Si", 0.9754, 0.2317, 0.7173], ["Be", 0.6783, 0.3165, 0.7381], ["O", 0.3294, 0.8324, 0.6605], ["Be", 0.9712, 0.0552, 0.7591], ["O", 0.1866, 0.1679, 0.6605], ["O", 0.8517, 0.3886, 0.6096], ["O", 0.5642, 0.9633, 0.9079], ["Si", 0.9943, 0.6984, 0.8852], ["Si", 0.2486, 0.8747, 0.7653], ["O", 0.1847, 0.8294, 0.8291], ["Si", 0.5179, 0.4732, 0.906], ["Si", 0.9675, 0.0315, 0.8142], ["O", 0.853, 0.674, 0.6153], ["O", 0.3222, 0.9137, 0.9274], ["O", 0.1837, 0.8643, 0.734], ["O", 0.1373, 0.3219, 0.7063], ["O", 0.5341, 0.0, 0.9623], ["O", 0.1205, 0.4282, 0.9679], ["O", 0.7794, 0.7091, 0.6637], ["Si", 0.7293, 0.6821, 0.6307], ["Si", 0.1633, 0.1746, 0.6278], ["O", 0.9972, 0.5733, 0.9614], ["O", 0.8442, 0.282, 0.9668], ["Si", 0.4616, 0.9113, 0.9344], ["Be", 0.2137, 0.1294, 0.7763], ["Si", 0.8407, 0.9998, 0.6295], ["O", 0.7012, 0.3093, 0.7077], ["O", 0.9224, 0.2884, 0.8703], ["Si", 0.6716, 0.9344, 0.6798], ["O", 0.1929, 0.8352, 0.6157], ["Be", 0.8295, 0.3612, 0.6401], ["Si", 0.5379, 0.7011, 0.9473], ["O", 0.5685, 0.6099, 0.9254], ["O", 0.7049, 0.6518, 0.7723], ["Si", 0.2975, 0.2224, 0.9435], ["O", 0.7022, 0.869, 0.7063], ["O", 0.5409, 0.2295, 0.6113], ["O", 0.7402, 0.8358, 0.6177], ["O", 0.5448, 0.157, 0.8048], ["Si", 0.9747, 0.6964, 0.9503], ["O", 0.9517, 0.8718, 0.709], ["O", 0.7532, 0.4734, 0.7528], ["O", 0.1522, 0.1019, 0.9276], ["Si", 0.8464, 0.7092, 0.6937], ["Si", 0.4409, 0.8294, 0.6399], ["Si", 0.0127, 0.5558, 0.6818], ["O", 0.9247, 0.0784, 0.7303], ["Si", 0.2513, 0.4001, 0.877], ["Si", 0.2572, 0.1866, 0.8367], ["O", 0.6309, 0.4357, 0.7986], ["Si", 0.2498, 0.0729, 0.6721], ["O", 0.4184, 0.3286, 0.9234], ["O", 0.9807, 0.1868, 0.9418], ["O", 0.8992, 0.4085, 0.6686], ["Si", 0.049, 0.1558, 0.9153], ["Si", 0.5648, 0.0468, 0.8805], ["O", 0.2652, 0.2792, 0.7665], ["O", 0.5585, 0.8218, 0.6582], ["Be", 0.25, 0.959, 0.9465], ["O", 0.1669, 0.3044, 0.903], ["O", 0.1658, 0.3122, 0.6171], ["O", 0.9997, 0.0371, 0.619], ["O", 0.9264, 0.0954, 0.8393], ["O", 0.9083, 0.051, 0.7857], ["O", 0.2277, 0.0781, 0.7052], ["Si", 0.3663, 0.4392, 0.7608], ["O", 0.2892, 0.5155, 0.7446], ["Si", 0.5654, 0.296, 0.8208]]}, "structure_after_r2scan": {"lattice_angstrom": [[9.567, 5.524, 0.0], [-9.567, 5.524, 0.0], [0.0, 0.0, 48.36]], "sites_fractional": [["Ga", 0.9844, 0.4897, 0.5814], ["Ga", 0.1733, 0.837, 0.5794], ["Ga", 0.01, 0.0078, 0.577], ["Ga", 0.1732, 0.3394, 0.5793], ["Ga", 0.338, 0.6723, 0.5813], ["Ga", 0.3447, 0.175, 0.5797], ["Ga", 0.5154, 0.5112, 0.5832], ["Ga", 0.6762, 0.8373, 0.5776], ["Ga", 0.5073, 0.0076, 0.5802], ["Ga", 0.6781, 0.336, 0.5836], ["Ga", 0.8423, 0.6713, 0.5777], ["Ga", 0.8379, 0.1707, 0.5798], ["N", 0.1633, 0.661, 0.5689], ["N", 0.3418, 0.0048, 0.5668], ["N", 0.1732, 0.1734, 0.5652], ["N", 0.3441, 0.5081, 0.569], ["N", 0.5081, 0.8404, 0.5677], ["N", 0.509, 0.3449, 0.5678], ["N", 0.6741, 0.6728, 0.5659], ["N", 0.8408, 0.0037, 0.5658], ["N", 0.6724, 0.1696, 0.567], ["N", 0.8323, 0.5035, 0.5652], ["N", 0.0093, 0.841, 0.5664], ["N", 0.0044, 0.3357, 0.567], ["Ga", 0.1652, 0.6645, 0.5275], ["Ga", 0.3349, 0.0014, 0.5265], ["Ga", 0.1679, 0.168, 0.5257], ["Ga", 0.336, 0.5012, 0.5275], ["Ga", 0.5009, 0.8347, 0.5266], ["Ga", 0.5021, 0.3361, 0.5275], ["Ga", 0.6666, 0.6661, 0.526], ["Ga", 0.8343, 0.0009, 0.5257], ["Ga", 0.6671, 0.1678, 0.5267], ["Ga", 0.8324, 0.4992, 0.5259], ["Ga", 0.0012, 0.8342, 0.5259], ["Ga", 0.0007, 0.3339, 0.5266], ["N", 0.0, 0.5, 0.5132], ["N", 0.1667, 0.8333, 0.5132], ["N", 0.0, 0.0, 0.5132], ["N", 0.1667, 0.3333, 0.5132], ["N", 0.3333, 0.6667, 0.5132], ["N", 0.3333, 0.1667, 0.5132], ["N", 0.5, 0.5, 0.5132], ["N", 0.6667, 0.8333, 0.5132], ["N", 0.5, 0.0, 0.5132], ["N", 0.6667, 0.3333, 0.5132], ["N", 0.8333, 0.6667, 0.5132], ["N", 0.8333, 0.1667, 0.5132], ["Ga", 0.0, 0.5, 0.4728], ["Ga", 0.1667, 0.8333, 0.4728], ["Ga", 0.0, 0.0, 0.4728], ["Ga", 0.1667, 0.3333, 0.4728], ["Ga", 0.3333, 0.6667, 0.4728], ["Ga", 0.3333, 0.1667, 0.4728], ["Ga", 0.5, 0.5, 0.4728], ["Ga", 0.6667, 0.8333, 0.4728], ["Ga", 0.5, 0.0, 0.4728], ["Ga", 0.6667, 0.3333, 0.4728], ["Ga", 0.8333, 0.6667, 0.4728], ["Ga", 0.8333, 0.1667, 0.4728], ["N", 0.1667, 0.6667, 0.4595], ["N", 0.3333, 1.0, 0.4595], ["N", 0.1667, 0.1667, 0.4595], ["N", 0.3333, 0.5, 0.4595], ["N", 0.5, 0.8333, 0.4595], ["N", 0.5, 0.3333, 0.4595], ["N", 0.6667, 0.6667, 0.4595], ["N", 0.8333, 1.0, 0.4595], ["N", 0.6667, 0.1667, 0.4595], ["N", 0.8333, 0.5, 0.4595], ["N", 0.0, 0.8333, 0.4595], ["N", 1.0, 0.3333, 0.4595], ["Ga", 0.1667, 0.6667, 0.4191], ["Ga", 0.3333, 1.0, 0.4191], ["Ga", 0.1667, 0.1667, 0.4191], ["Ga", 0.3333, 0.5, 0.4191], ["Ga", 0.5, 0.8333, 0.4191], ["Ga", 0.5, 0.3333, 0.4191], ["Ga", 0.6667, 0.6667, 0.4191], ["Ga", 0.8333, 1.0, 0.4191], ["Ga", 0.6667, 0.1667, 0.4191], ["Ga", 0.8333, 0.5, 0.4191], ["Ga", 0.0, 0.8333, 0.4191], ["Ga", 1.0, 0.3333, 0.4191], ["N", 0.0, 0.5, 0.4058], ["N", 0.1667, 0.8333, 0.4058], ["N", 0.0, 0.0, 0.4058], ["N", 0.1667, 0.3333, 0.4058], ["N", 0.3333, 0.6667, 0.4058], ["N", 0.3333, 0.1667, 0.4058], ["N", 0.5, 0.5, 0.4058], ["N", 0.6667, 0.8333, 0.4058], ["N", 0.5, 0.0, 0.4058], ["N", 0.6667, 0.3333, 0.4058], ["N", 0.8333, 0.6667, 0.4058], ["N", 0.8333, 0.1667, 0.4058], ["Ga", 0.0, 0.5, 0.3654], ["Ga", 0.1667, 0.8333, 0.3654], ["Ga", 0.0, 0.0, 0.3654], ["Ga", 0.1667, 0.3333, 0.3654], ["Ga", 0.3333, 0.6667, 0.3654], ["Ga", 0.3333, 0.1667, 0.3654], ["Ga", 0.5, 0.5, 0.3654], ["Ga", 0.6667, 0.8333, 0.3654], ["Ga", 0.5, 0.0, 0.3654], ["Ga", 0.6667, 0.3333, 0.3654], ["Ga", 0.8333, 0.6667, 0.3654], ["Ga", 0.8333, 0.1667, 0.3654], ["N", 0.1667, 0.6667, 0.3521], ["N", 0.3333, 1.0, 0.3521], ["N", 0.1667, 0.1667, 0.3521], ["N", 0.3333, 0.5, 0.3521], ["N", 0.5, 0.8333, 0.3521], ["N", 0.5, 0.3333, 0.3521], ["N", 0.6667, 0.6667, 0.3521], ["N", 0.8333, 1.0, 0.3521], ["N", 0.6667, 0.1667, 0.3521], ["N", 0.8333, 0.5, 0.3521], ["N", 0.0, 0.8333, 0.3521], ["N", 1.0, 0.3333, 0.3521], ["H", 0.3333, 1.0, 0.331], ["H", 0.1667, 0.1667, 0.331], ["H", 0.3333, 0.5, 0.331], ["H", 0.5, 0.8333, 0.331], ["H", 0.6667, 0.6667, 0.331], ["H", 0.6667, 0.1667, 0.331], ["H", 0.8333, 0.5, 0.331], ["H", 0.0, 0.8333, 0.331], ["H", 1.0, 0.3333, 0.331], ["Ga", 0.0054, 0.4954, 0.9951], ["Ga", 0.1583, 0.828, 0.0002], ["Ga", 0.9929, 0.9943, 0.0062], ["Ga", 0.1639, 0.3343, 0.9962], ["Ga", 0.3388, 0.6544, 0.0008], ["Ga", 0.3247, 0.1627, 0.9981], ["Ga", 0.4851, 0.5017, 0.0005], ["Ga", 0.6637, 0.8302, 0.998], ["Ga", 0.4939, 0.9921, 0.9991], ["Ga", 0.668, 0.3314, 0.0043], ["Ga", 0.8237, 0.6607, 0.0011], ["Ga", 0.8297, 0.1776, 0.9994], ["N", 0.1709, 0.6654, 0.011], ["N", 0.3277, 0.9959, 0.0124], ["N", 0.1594, 0.1602, 0.0133], ["N", 0.3187, 0.4855, 0.0164], ["N", 0.4983, 0.8291, 0.0132], ["N", 0.4966, 0.333, 0.0103], ["N", 0.6599, 0.663, 0.0137], ["N", 0.8276, 0.0024, 0.0113], ["N", 0.6571, 0.1603, 0.0137], ["N", 0.8337, 0.4975, 0.013], ["N", 0.9932, 0.8276, 0.0149], ["N", 0.9967, 0.3301, 0.0146], ["Ga", 0.167, 0.6651, 0.0523], ["Ga", 0.3328, 0.9992, 0.0528], ["Ga", 0.167, 0.1686, 0.0536], ["Ga", 0.3305, 0.4979, 0.0549], ["Ga", 0.4995, 0.8325, 0.0532], ["Ga", 0.4987, 0.3337, 0.0531], ["Ga", 0.6658, 0.6666, 0.0535], ["Ga", 0.8307, 0.0008, 0.0534], ["Ga", 0.6657, 0.1648, 0.054], ["Ga", 0.8355, 0.5004, 0.0534], ["Ga", 0.9997, 0.8319, 0.0548], ["Ga", 0.001, 0.3339, 0.0533], ["N", 0.0, 0.5, 0.0669], ["N", 0.1667, 0.8333, 0.0669], ["N", 0.0, 0.0, 0.0669], ["N", 0.1667, 0.3333, 0.0669], ["N", 0.3333, 0.6667, 0.0669], ["N", 0.3333, 0.1667, 0.0669], ["N", 0.5, 0.5, 0.0669], ["N", 0.6667, 0.8333, 0.0669], ["N", 0.5, 0.0, 0.0669], ["N", 0.6667, 0.3333, 0.0669], ["N", 0.8333, 0.6667, 0.0669], ["N", 0.8333, 0.1667, 0.0669], ["Ga", 0.0, 0.5, 0.1074], ["Ga", 0.1667, 0.8333, 0.1074], ["Ga", 0.0, 0.0, 0.1074], ["Ga", 0.1667, 0.3333, 0.1074], ["Ga", 0.3333, 0.6667, 0.1074], ["Ga", 0.3333, 0.1667, 0.1074], ["Ga", 0.5, 0.5, 0.1074], ["Ga", 0.6667, 0.8333, 0.1074], ["Ga", 0.5, 0.0, 0.1074], ["Ga", 0.6667, 0.3333, 0.1074], ["Ga", 0.8333, 0.6667, 0.1074], ["Ga", 0.8333, 0.1667, 0.1074], ["N", 0.1667, 0.6667, 0.1206], ["N", 0.3333, 1.0, 0.1206], ["N", 0.1667, 0.1667, 0.1206], ["N", 0.3333, 0.5, 0.1206], ["N", 0.5, 0.8333, 0.1206], ["N", 0.5, 0.3333, 0.1206], ["N", 0.6667, 0.6667, 0.1206], ["N", 0.8333, 1.0, 0.1206], ["N", 0.6667, 0.1667, 0.1206], ["N", 0.8333, 0.5, 0.1206], ["N", 0.0, 0.8333, 0.1206], ["N", 1.0, 0.3333, 0.1206], ["Ga", 0.1667, 0.6667, 0.1611], ["Ga", 0.3333, 1.0, 0.1611], ["Ga", 0.1667, 0.1667, 0.1611], ["Ga", 0.3333, 0.5, 0.1611], ["Ga", 0.5, 0.8333, 0.1611], ["Ga", 0.5, 0.3333, 0.1611], ["Ga", 0.6667, 0.6667, 0.1611], ["Ga", 0.8333, 1.0, 0.1611], ["Ga", 0.6667, 0.1667, 0.1611], ["Ga", 0.8333, 0.5, 0.1611], ["Ga", 0.0, 0.8333, 0.1611], ["Ga", 1.0, 0.3333, 0.1611], ["N", 0.0, 0.5, 0.1744], ["N", 0.1667, 0.8333, 0.1744], ["N", 0.0, 0.0, 0.1744], ["N", 0.1667, 0.3333, 0.1744], ["N", 0.3333, 0.6667, 0.1744], ["N", 0.3333, 0.1667, 0.1744], ["N", 0.5, 0.5, 0.1744], ["N", 0.6667, 0.8333, 0.1744], ["N", 0.5, 0.0, 0.1744], ["N", 0.6667, 0.3333, 0.1744], ["N", 0.8333, 0.6667, 0.1744], ["N", 0.8333, 0.1667, 0.1744], ["Ga", 0.0, 0.5, 0.2148], ["Ga", 0.1667, 0.8333, 0.2148], ["Ga", 0.0, 0.0, 0.2148], ["Ga", 0.1667, 0.3333, 0.2148], ["Ga", 0.3333, 0.6667, 0.2148], ["Ga", 0.3333, 0.1667, 0.2148], ["Ga", 0.5, 0.5, 0.2148], ["Ga", 0.6667, 0.8333, 0.2148], ["Ga", 0.5, 0.0, 0.2148], ["Ga", 0.6667, 0.3333, 0.2148], ["Ga", 0.8333, 0.6667, 0.2148], ["Ga", 0.8333, 0.1667, 0.2148], ["N", 0.1667, 0.6667, 0.2281], ["N", 0.3333, 1.0, 0.2281], ["N", 0.1667, 0.1667, 0.2281], ["N", 0.3333, 0.5, 0.2281], ["N", 0.5, 0.8333, 0.2281], ["N", 0.5, 0.3333, 0.2281], ["N", 0.6667, 0.6667, 0.2281], ["N", 0.8333, 1.0, 0.2281], ["N", 0.6667, 0.1667, 0.2281], ["N", 0.8333, 0.5, 0.2281], ["N", 0.0, 0.8333, 0.2281], ["N", 1.0, 0.3333, 0.2281], ["H", 0.3333, 1.0, 0.2491], ["H", 0.1667, 0.1667, 0.2491], ["H", 0.3333, 0.5, 0.2491], ["H", 0.5, 0.8333, 0.2491], ["H", 0.6667, 0.6667, 0.2491], ["H", 0.6667, 0.1667, 0.2491], ["H", 0.8333, 0.5, 0.2491], ["H", 0.0, 0.8333, 0.2491], ["H", 1.0, 0.3333, 0.2491], ["O", 0.6856, 0.04, 0.8626], ["O", 0.4122, 0.1282, 0.6617], ["O", 0.3204, 0.1067, 0.9601], ["O", 0.2108, 0.2884, 0.8513], ["Si", 0.1205, 0.9615, 0.7248], ["Be", 0.6349, 0.3421, 0.8756], ["Be", 0.0741, 0.7321, 0.8072], ["Si", 0.1865, 0.8164, 0.6474], ["O", 0.1394, 0.8208, 0.8807], ["O", 0.6846, 0.2317, 0.6543], ["O", 0.606, 0.0342, 0.687], ["Si", 0.2458, 0.9115, 0.8563], ["Si", 0.7099, 0.2054, 0.688], ["O", 0.4989, 0.4566, 0.7407], ["O", 0.167, 0.4887, 0.8735], ["O", 0.3782, 0.7116, 0.6179], ["Si", 0.5942, 0.5699, 0.7974], ["Si", 0.8524, 0.1177, 0.8664], ["O", 0.2439, 0.0611, 0.8553], ["O", 0.9646, 0.5436, 0.8765], ["O", 0.8334, 0.6876, 0.9642], ["O", 0.3052, 0.0498, 0.7759], ["O", 0.4386, 0.5266, 0.788], ["O", 0.9496, 0.7, 0.9168], ["O", 0.4405, 0.6001, 0.9731], ["Si", 0.8405, 0.7132, 0.8306], ["O", 0.8046, 0.1093, 0.6159], ["O", 0.4268, 0.7482, 0.9351], ["O", 0.9192, 0.8711, 0.8191], ["O", 0.5745, 0.1905, 0.7538], ["Be", 0.787, 0.5283, 0.7849], ["O", 0.4044, 0.4805, 0.8832], ["O", 0.4055, 0.9476, 0.8619], ["O", 0.0039, 0.3601, 0.7391], ["O", 0.9178, 0.0663, 0.8917], ["O", 0.7233, 0.6375, 0.7149], ["O", 0.1355, 0.5692, 0.7026], ["O", 0.5797, 0.5651, 0.6205], ["O", 0.2718, 0.1423, 0.6143], ["Si", 0.9742, 0.3318, 0.9478], ["O", 0.5072, 0.9938, 0.6247], ["O", 0.4059, 0.2773, 0.8235], ["Be", 0.8557, 0.9426, 0.7139], ["O", 0.6714, 0.6529, 0.8249], ["O", 0.1476, 0.9188, 0.6646], ["O", 0.0867, 0.0143, 0.7538], ["O", 0.8786, 0.7098, 0.8622], ["Si", 0.5284, 0.1454, 0.6388], ["O", 0.982, 0.4033, 0.9181], ["O", 0.4164, 0.9212, 0.7691], ["O", 0.1103, 0.8404, 0.9623], ["O", 0.1415, 0.1134, 0.8099], ["Si", 0.0075, 0.43, 0.8852], ["O", 0.6704, 0.3665, 0.8442], ["O", 0.6703, 0.8258, 0.9604], ["O", 0.6312, 0.4576, 0.8919], ["Si", 0.1553, 0.461, 0.7224], ["O", 0.0812, 0.6546, 0.6526], ["O", 0.8191, 0.9998, 0.6626], ["O", 0.1304, 0.7438, 0.7783], ["O", 0.8498, 0.2007, 0.6957], ["O", 0.8952, 0.6327, 0.808], ["Si", 0.4765, 0.0884, 0.7765], ["O", 0.5783, 0.1937, 0.8844], ["O", 0.2758, 0.3039, 0.9686], ["O", 0.9402, 0.6358, 0.6954], ["Si", 0.6663, 0.5534, 0.7429], ["Si", 0.9726, 0.2361, 0.7165], ["Be", 0.6752, 0.3163, 0.7382], ["O", 0.3311, 0.8384, 0.661], ["Be", 0.9772, 0.0607, 0.7583], ["O", 0.1901, 0.1767, 0.6607], ["O", 0.8535, 0.3883, 0.6101], ["O", 0.5609, 0.9745, 0.9081], ["Si", 0.9826, 0.6936, 0.8846], ["Si", 0.2518, 0.8785, 0.7647], ["O", 0.1745, 0.8263, 0.8285], ["Si", 0.5074, 0.4659, 0.9061], ["Si", 0.964, 0.0317, 0.8135], ["O", 0.8555, 0.6782, 0.6154], ["O", 0.3116, 0.9068, 0.9266], ["O", 0.1946, 0.8728, 0.7328], ["O", 0.1294, 0.3251, 0.7032], ["O", 0.5173, 0.9897, 0.9624], ["O", 0.1112, 0.4239, 0.9673], ["O", 0.7808, 0.7136, 0.6637], ["Si", 0.7314, 0.6855, 0.6307], ["Si", 0.1656, 0.1817, 0.628], ["O", 0.9882, 0.5692, 0.9614], ["O", 0.8356, 0.2793, 0.9673], ["Si", 0.4532, 0.9082, 0.9335], ["Be", 0.2138, 0.129, 0.7763], ["Si", 0.8429, 0.0034, 0.6299], ["O", 0.6841, 0.3044, 0.7072], ["O", 0.9101, 0.2831, 0.8696], ["Si", 0.6681, 0.9304, 0.6803], ["O", 0.2024, 0.8542, 0.6158], ["Be", 0.8355, 0.3569, 0.6407], ["Si", 0.532, 0.6984, 0.9468], ["O", 0.5598, 0.5999, 0.9263], ["O", 0.7007, 0.6514, 0.7709], ["Si", 0.286, 0.2163, 0.9431], ["O", 0.706, 0.8719, 0.7068], ["O", 0.5474, 0.2357, 0.6122], ["O", 0.7424, 0.8398, 0.6181], ["O", 0.5419, 0.1568, 0.8063], ["Si", 0.9672, 0.6929, 0.9499], ["O", 0.955, 0.873, 0.7088], ["O", 0.7525, 0.4728, 0.7521], ["O", 0.1385, 0.0953, 0.9277], ["Si", 0.8494, 0.7104, 0.6932], ["Si", 0.4407, 0.8317, 0.6403], ["Si", 0.0192, 0.5624, 0.6801], ["O", 0.9338, 0.0849, 0.7292], ["Si", 0.2406, 0.3945, 0.8773], ["Si", 0.2525, 0.1842, 0.8367], ["O", 0.6242, 0.4339, 0.7969], ["Si", 0.2536, 0.0824, 0.6723], ["O", 0.4075, 0.3179, 0.9225], ["O", 0.9677, 0.1814, 0.9416], ["O", 0.9147, 0.4138, 0.6675], ["Si", 0.0362, 0.1498, 0.9151], ["Si", 0.5544, 0.0428, 0.8791], ["O", 0.2613, 0.2771, 0.7655], ["O", 0.5555, 0.8184, 0.6587], ["Be", 0.2423, 0.9535, 0.9463], ["O", 0.1554, 0.2985, 0.9032], ["O", 0.164, 0.3169, 0.6172], ["O", 0.0028, 0.0409, 0.6199], ["O", 0.9197, 0.0934, 0.8386], ["O", 0.911, 0.0554, 0.7846], ["O", 0.2305, 0.0872, 0.7055], ["Si", 0.3641, 0.4363, 0.7591], ["O", 0.2903, 0.5131, 0.7421], ["Si", 0.5622, 0.3, 0.8205]]}, "definitions": "The barrier for holes is the channel's valence edge less the insulator's, and that for electrons is the insulator's conduction edge less the channel's. By our own rule, the glass's valence edge passes over one filled level for every 20 anions, which in oxides usually puts it 0.2 to 0.7 eV under the highest, and with nitrogen can put it further. Its conduction edge passes over up to as many empty levels that are spread over fewer than ten atoms.", "run_times": ["r²SCAN and HSE06 on the channel's crystal (4 atoms): 11 s on 16 vCPUs (Intel Xeon).", "melt, quench and vibrations of the glass with PET-MAD, 6 runs (126 atoms): 2,245 to 2,468 s each on 4 vCPUs (AMD EPYC).", "r²SCAN relaxation of the glass in the DFT code, 6 runs (126 atoms): 110 to 371 s each on 16 vCPUs (AMD EPYC).", "levels of the glass in the DFT code, once with HSE06 and twice with dielectric-dependent PBE0, 6 runs (126 atoms): 200 to 376 s each on 16 vCPUs (AMD EPYC, Intel Xeon).", "melt and quench of the insulator on the channel with PET-MAD, 10 runs (303 atoms): 784 to 2,208 s each on 16 vCPUs (AMD EPYC, Intel Xeon).", "r²SCAN relaxation of the stack in the DFT code, 10 runs (393 atoms): 309 to 665 s each on 16 vCPUs (AMD EPYC, Intel Xeon)."]}